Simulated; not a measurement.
{"formula": "Sr2BiRhO6", "space_group": "C2/m", "property": "magnetic ground state among collinear orders", "method": {"name": "r²SCAN", "program": "dft", "known_error": "On insulators without a U in our tests, it told rightly whether a magnet has a net moment or is an antiferromagnet in 124 of 135, missed measured ordered moments by 0.4 μB on average, and gave an order to 9 of 22 that really have none. Its competing phases and elements may have used one too. Put on one zero, their energies agreed within 0.13 meV per atom in nine of ten, but about one magnetic run in fifty ended in another state."}, "notes": ["The values leave out spin–orbit coupling."], "caution": "Some of these results are doubtful; see the notes after them.", "values": {"magnetic_order": "none", "kind_of_order_is_decided_in_this_method": true, "net_moment_μB_per_formula_unit": 0.0}, "structure": {"cell": {"a": 9.889, "b": 5.708, "c": 5.858, "beta": 125.34}, "sites": [["Sr", "4i", 0.2459, 0, 0.7351], ["Bi", "2a", 0, 0, 0], ["Rh", "2d", 0, 0.5, 0.5], ["O", "4i", 0.2575, 0, 0.1673], ["O", "8j", 0.053, 0.2551, 0.3087]], "relaxed_in": "r²SCAN", "starting_structure": "a calculated one, made by putting other elements into a structure from the Materials Project or the Crystallography Open Database and relaxing it with the learned potential PET-OMat"}, "ground_state": {"method": "r²SCAN", "program": "dft", "energy_above_hull_meV_per_atom": 38}, "notes_on_the_results": {"notes": ["No lower state came from starting with parallel or opposed spins.", "In r²SCAN, a gap as narrow as this crystal's is often half the real one, or less."]}}